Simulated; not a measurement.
{"material": "amorphous SiO₂/largely crystalline HfO₂ with an oxide layer of 75% Yb and 25% In", "family": "dipole layers between amorphous silica and largely crystalline hafnia", "design": {"dopant": "Yb", "codopant": "In", "share": 25}, "added_cations_1e14_per_cm2": {"In": 1.81, "Yb": 5.44}, "method": "Learned potentials made this structure. NEP89 quenched the two films, and PET-MAD relaxed them, and then, with every mass set to 25 u, melted the middle of the stack at 5000 K, held it at 3200 K for 4.5 ps, cooled it to 1400 K in 9 ps and then to 100 K, and relaxed it. r²SCAN in VASP at 420 eV (PAW, Γ point, dipole correction) then relaxed it for up to 12 steps, towards 0.12 eV/Å. Atoms tagged 0 stayed where the potentials put them, and those tagged 2 moved as one body. A threshold shift is the vacuum step of a blank, which is the same stack with a layer of HfO₂, less this stack's. The learned potential is poor for open 4f shells, so it melted Lu in place of Yb, and only the DFT relaxation tells the two apart. There Yb is trivalent, with its 4f electrons held in the core, so their levels are left out of the gap. Our DFT code has no PAW file of Eu, Gd or Yb with 4f in the core, so VASP calculated these cells. The undoped ones are our DFT code's.", "check_against_measurements": "This method missed its check: for six elements, differences between mean shifts were 0.32 V off, where 0.25 was allowed and predicting no change gives 0.44. That supports a large change's direction, and not its size. The other quantities are unchecked. No measured shift was compared for In. No measured shift was compared for Yb.", "limits": "There is no silicon channel, gate metal or fixed charge, and the layer was put at the interface by hand. The potentials have no explicit long-range electrostatics. PET-MAD's energies favour large dipoles more than r²SCAN's do, so it probably exaggerates differences between layers. The slab's free faces can set its gap. The melt's height is fixed by an assumed volume for each oxide, which the added thickness mostly repeats.", "note": "This is one small glass. Its step scatters from glass to glass by 0.6 to 1.2 V, depending on the layer, so only the mean of many is a prediction. A state's shares are of its weight inside VASP's PAW spheres, and another division would give other shares.", "zero_of_the_shifts": "The blank only adds HfO₂ to HfO₂, which should shift nothing, yet its vacuum step lies 0.26 ± 0.05 V from that of the stack with no layer, for an unknown cause. So the zero of these shifts is unsure by about that much, and those from the blank were mostly more negative than the measured ones. This layer's mean shift is negative from the blank and positive from the stack with no layer, so the calculation doesn't show which way it moves a threshold.", "threshold_shift_of_all_cells_V": {"mean": -0.165, "standard_error": 0.072, "cells": 125, "mean_from_the_stack_with_no_layer": 0.103}, "r2SCAN": {"vacuum_step_hafnia_less_silica_eV": -1.561, "slab_gap_eV": 3.934, "highest_filled_state_shares": {"Si": 0.0, "O": 0.9, "Hf": 0.06, "Yb": 0.04, "In": 0.01}, "lowest_empty_state_shares": {"Si": 0.01, "O": 0.31, "Hf": 0.09, "Yb": 0.16, "In": 0.42}, "threshold_shift_V": -0.305, "largest_force_left_eV_per_angstrom": 0.144, "dopants": {"In": {"effective_coordination_number": 4.95, "oxygen_bond_angstrom": 2.138, "share_of_its_oxygens_on_Si": 0.6, "share_of_its_oxygens_on_Hf": 0.4}, "Yb": {"effective_coordination_number": 5.22, "oxygen_bond_angstrom": 2.21, "share_of_its_oxygens_on_Si": 0.52, "share_of_its_oxygens_on_Hf": 0.48}}, "Si_O_Si_bridges": 39, "oxygens_on_one_Si": 18, "O_O_bonds": 0}, "structure_from_the_learned_potentials": {"cell_angstrom": [10.5, 10.5, 29.0], "elements": "Si O O O O Si O Si O O O O O O O O Si O O O O Si Si O Si Si Si Si O O O O O O O O O Si O O O Si Si O O O Si O Si Si Si Si O O Si O O O O O O O Si Si O O Si Si O Si O O O O O O O Hf O O O O O O Hf Hf Hf Hf Hf Hf Hf O O Hf Hf Hf Hf Hf Hf Hf Hf Hf Hf O O O O O Hf O O O Hf O O Hf O O O O O O O O O O O O O Hf O O Hf O O O O O Hf O O O O O Yb In O Yb O O O O In Yb O Yb O O O O Yb O Yb O", "tags": "00000110011001011111111110001000100000011011111001110100100101001111111022111212111212111222212111111221221221112122111222122212221122221112211211111111111111111111", "positions_angstrom": [[9.438, 1.567, 7.338], [3.667, 6.087, 7.497], [10.252, 8.343, 5.717], [7.912, 2.169, 7.491], [0.241, 3.894, 8.619], [1.063, 8.129, 11.802], [4.621, 2.361, 13.263], [0.986, 3.529, 7.246], [6.335, 0.138, 7.252], [6.638, 3.734, 12.14], [6.108, 9.498, 10.058], [3.45, 8.221, 9.021], [4.907, 9.695, 5.36], [1.657, 2.469, 10.399], [9.073, 8.654, 8.217], [3.159, 4.802, 10.931], [1.878, 3.893, 11.222], [6.5, 1.138, 11.704], [0.488, 4.842, 10.897], [4.893, 4.059, 15.628], [1.472, 6.729, 12.439], [6.28, 7.924, 10.535], [6.137, 2.306, 12.79], [0.362, 9.125, 12.924], [9.906, 4.822, 9.651], [6.342, 1.71, 7.608], [2.511, 9.424, 8.43], [1.383, 8.343, 5.921], [2.597, 8.77, 11.656], [2.467, 2.821, 7.368], [5.47, 8.047, 7.301], [5.261, 2.635, 6.791], [9.305, 3.39, 12.596], [9.355, 0.16, 6.557], [1.267, 4.969, 6.572], [10.402, 2.577, 6.482], [9.43, 6.233, 8.957], [3.481, 10.419, 5.772], [10.253, 1.352, 8.732], [1.786, 10.411, 9.494], [5.541, 6.822, 9.496], [2.72, 5.62, 6.251], [4.616, 5.682, 15.524], [8.524, 4.264, 10.308], [5.831, 1.562, 9.198], [5.546, 7.572, 11.907], [0.483, 0.281, 12.74], [7.583, 8.795, 5.972], [6.082, 9.27, 6.437], [5.666, 0.511, 10.456], [3.314, 10.158, 12.292], [9.246, 7.732, 9.545], [2.229, 6.995, 5.487], [10.442, 0.669, 11.262], [9.071, 9.065, 6.628], [2.196, 9.582, 5.202], [10.243, 0.709, 14.086], [1.453, 8.596, 7.527], [3.56, 4.339, 5.584], [7.907, 7.761, 10.446], [3.37, 10.364, 7.413], [0.07, 8.082, 10.499], [4.518, 7.212, 8.31], [3.714, 2.834, 6.271], [5.32, 9.085, 16.226], [7.069, 2.068, 14.134], [0.774, 4.393, 16.476], [8.131, 4.306, 11.909], [2.068, 0.653, 12.706], [0.807, 1.15, 9.949], [4.155, 0.323, 11.082], [3.457, 1.497, 5.341], [0.245, 9.775, 21.771], [3.75, 2.001, 21.98], [7.112, 8.587, 17.988], [10.482, 0.882, 18.308], [2.18, 3.636, 16.454], [7.248, 0.529, 23.36], [5.553, 3.402, 20.18], [7.244, 9.775, 21.773], [7.103, 3.444, 18.023], [3.687, 8.353, 18.214], [1.94, 3.466, 20.139], [5.496, 6.936, 23.791], [7.199, 4.738, 19.648], [3.748, 0.527, 23.359], [9.013, 2.158, 18.231], [5.428, 7.493, 17.697], [7.129, 9.633, 19.72], [1.996, 8.366, 22.256], [8.997, 3.119, 22.276], [8.995, 4.493, 23.745], [1.998, 1.679, 23.795], [6.711, 3.192, 15.891], [5.497, 8.366, 22.256], [0.404, 9.718, 19.543], [3.591, 9.924, 15.677], [5.46, 1.852, 18.527], [1.979, 7.334, 17.654], [3.642, 4.545, 19.65], [3.684, 9.82, 19.656], [7.246, 5.786, 23.37], [3.746, 5.786, 23.37], [5.493, 8.454, 20.109], [8.996, 6.935, 23.791], [5.495, 9.74, 23.723], [8.286, 8.719, 15.303], [1.994, 4.493, 23.744], [5.498, 3.118, 22.276], [10.496, 3.738, 17.837], [0.097, 3.989, 15.066], [2.047, 0.503, 19.663], [0.246, 5.785, 23.369], [3.875, 3.107, 18.34], [3.745, 4.526, 21.791], [0.248, 0.529, 23.359], [8.543, 1.907, 16.292], [5.867, 1.444, 16.584], [9.024, 8.999, 20.13], [0.246, 4.527, 21.789], [5.496, 4.494, 23.744], [7.247, 4.528, 21.79], [1.966, 8.504, 20.129], [0.247, 2.004, 21.98], [9.0, 9.738, 23.724], [1.995, 6.935, 23.789], [5.441, 0.486, 19.956], [3.747, 7.249, 21.974], [0.246, 7.249, 21.972], [8.997, 8.365, 22.256], [6.052, 6.472, 15.868], [9.049, 3.218, 20.056], [1.999, 3.118, 22.276], [8.998, 1.678, 23.798], [7.246, 7.249, 21.973], [7.249, 2.003, 21.981], [2.628, 1.178, 15.678], [5.584, 5.814, 19.02], [0.197, 4.771, 19.69], [5.5, 1.678, 23.798], [1.998, 9.74, 23.724], [0.84, 5.969, 16.728], [8.956, 5.735, 19.534], [3.742, 9.774, 21.771], [0.054, 5.246, 13.237], [7.951, 6.607, 14.714], [1.747, 3.694, 12.849], [3.037, 2.944, 14.482], [8.407, 5.756, 12.609], [1.999, 5.812, 19.18], [0.436, 8.602, 17.836], [3.781, 6.28, 16.802], [9.237, 2.488, 14.418], [2.18, 1.804, 17.824], [7.925, 4.554, 15.2], [10.435, 8.701, 15.259], [7.568, 0.749, 18.542], [3.996, 9.796, 13.702], [2.125, 8.608, 15.849], [3.897, 0.469, 17.902], [7.153, 10.12, 16.412], [10.022, 6.848, 14.52], [3.726, 6.472, 12.119], [3.918, 5.859, 14.096]]}, "structure_after_r2SCAN": {"cell_angstrom": [10.5, 10.5, 29.0], "elements": "Si O O O O Si O Si O O O O O O O O Si O O O O Si Si O Si Si Si Si O O O O O O O O O Si O O O Si Si O O O Si O Si Si Si Si O O Si O O O O O O O Si Si O O Si Si O Si O O O O O O O Hf O O O O O O Hf Hf Hf Hf Hf Hf Hf O O Hf Hf Hf Hf Hf Hf Hf Hf Hf Hf O O O O O Hf O O O Hf O O Hf O O O O O O O O O O O O O Hf O O Hf O O O O O Hf O O O O O Yb In O Yb O O O O In Yb O Yb O O O O Yb O Yb O", "tags": "00000110011001011111111110001000100000011011111001110100100101001111111022111212111212111222212111111221221221112122111222122212221122221112211211111111111111111111", "positions_angstrom": [[9.438, 1.567, 7.338], [3.667, 6.087, 7.497], [10.252, 8.343, 5.717], [7.912, 2.169, 7.491], [0.241, 3.894, 8.619], [1.062, 8.081, 11.75], [4.531, 2.279, 13.024], [0.986, 3.529, 7.246], [6.335, 0.138, 7.252], [6.555, 3.68, 11.964], [6.092, 9.442, 9.956], [3.45, 8.221, 9.021], [4.907, 9.695, 5.36], [1.652, 2.438, 10.351], [9.073, 8.654, 8.217], [3.106, 4.782, 10.832], [1.844, 3.863, 11.152], [6.504, 1.048, 11.587], [0.431, 4.8, 10.864], [4.745, 3.897, 15.399], [1.454, 6.668, 12.359], [6.283, 7.903, 10.519], [6.06, 2.244, 12.596], [0.37, 9.067, 12.882], [9.865, 4.805, 9.608], [6.342, 1.71, 7.608], [2.511, 9.424, 8.43], [1.383, 8.343, 5.921], [2.589, 8.726, 11.606], [2.467, 2.821, 7.368], [5.47, 8.047, 7.301], [5.261, 2.635, 6.791], [9.229, 3.331, 12.427], [9.355, 0.16, 6.557], [1.267, 4.969, 6.572], [10.402, 2.577, 6.482], [9.43, 6.233, 8.957], [3.481, 10.419, 5.772], [10.253, 1.352, 8.732], [1.774, 10.388, 9.492], [5.523, 6.79, 9.502], [2.72, 5.62, 6.251], [4.478, 5.522, 15.371], [8.455, 4.226, 10.163], [5.778, 1.546, 9.161], [5.558, 7.578, 11.9], [0.462, 0.222, 12.688], [7.583, 8.795, 5.972], [6.082, 9.27, 6.437], [5.636, 0.442, 10.364], [3.306, 10.117, 12.238], [9.242, 7.728, 9.533], [2.229, 6.995, 5.487], [10.409, 0.622, 11.224], [9.071, 9.065, 6.628], [2.196, 9.582, 5.202], [10.207, 0.661, 14.012], [1.453, 8.596, 7.527], [3.56, 4.339, 5.584], [7.906, 7.752, 10.434], [3.37, 10.364, 7.413], [0.071, 8.08, 10.458], [4.518, 7.212, 8.31], [3.714, 2.834, 6.271], [5.211, 8.888, 16.024], [6.973, 1.98, 13.933], [0.638, 4.204, 16.299], [8.054, 4.248, 11.757], [2.048, 0.62, 12.629], [0.796, 1.122, 9.936], [4.138, 0.242, 11.006], [3.457, 1.497, 5.341], [0.114, 9.509, 21.396], [3.618, 1.735, 21.604], [7.032, 8.367, 17.664], [10.295, 0.631, 18.044], [2.064, 3.503, 16.185], [7.117, 0.263, 22.985], [5.449, 3.131, 19.845], [7.113, 9.508, 21.398], [6.976, 3.214, 17.736], [3.57, 8.225, 17.892], [1.813, 3.198, 19.751], [5.365, 6.67, 23.416], [7.122, 4.491, 19.333], [3.616, 0.261, 22.983], [8.855, 1.928, 17.959], [5.319, 7.318, 17.49], [7.01, 9.402, 19.363], [1.865, 8.1, 21.88], [8.866, 2.853, 21.9], [8.864, 4.227, 23.369], [1.867, 1.413, 23.42], [6.567, 3.053, 15.656], [5.366, 8.1, 21.88], [0.23, 9.502, 19.21], [3.458, 9.753, 15.625], [5.333, 1.635, 18.223], [1.86, 7.172, 17.544], [3.602, 4.352, 19.302], [3.547, 9.641, 19.327], [7.115, 5.519, 22.995], [3.615, 5.52, 22.994], [5.375, 8.197, 19.73], [8.865, 6.668, 23.415], [5.364, 9.474, 23.347], [8.19, 8.595, 15.006], [1.863, 4.227, 23.369], [5.366, 2.851, 21.901], [10.421, 3.375, 17.594], [-0.087, 3.919, 14.903], [1.893, 0.253, 19.369], [0.115, 5.519, 22.993], [3.775, 2.898, 18.022], [3.613, 4.259, 21.415], [0.116, 0.263, 22.983], [8.383, 1.733, 16.045], [5.692, 1.271, 16.274], [8.885, 8.742, 19.794], [0.114, 4.261, 21.414], [5.365, 4.228, 23.369], [7.116, 4.261, 21.414], [1.8, 8.23, 19.7], [0.116, 1.738, 21.605], [8.868, 9.472, 23.348], [1.864, 6.669, 23.414], [5.306, 0.231, 19.628], [3.616, 6.983, 21.598], [0.114, 6.982, 21.597], [8.866, 8.098, 21.88], [5.92, 6.286, 15.745], [8.854, 2.966, 19.753], [1.867, 2.852, 21.9], [8.866, 1.412, 23.422], [7.115, 6.982, 21.597], [7.117, 1.737, 21.606], [2.425, 0.976, 15.535], [5.452, 5.55, 18.775], [0.164, 4.567, 19.323], [5.368, 1.412, 23.422], [1.866, 9.474, 23.348], [0.612, 5.706, 16.871], [8.868, 5.452, 19.184], [3.611, 9.508, 21.395], [-0.0, 5.18, 13.113], [7.858, 6.494, 14.523], [1.688, 3.642, 12.77], [2.935, 2.692, 14.302], [8.34, 5.695, 12.465], [1.974, 5.616, 19.047], [0.258, 8.41, 17.512], [3.62, 6.06, 16.673], [9.11, 2.395, 14.218], [2.0, 1.681, 17.628], [7.749, 4.441, 15.008], [10.361, 8.571, 15.161], [7.405, 0.53, 18.233], [3.956, 9.769, 13.662], [2.039, 8.383, 15.688], [3.742, 0.299, 17.626], [7.008, 9.948, 16.084], [9.983, 6.705, 14.471], [3.708, 6.458, 11.996], [3.845, 5.83, 13.944]]}, "run_times": ["melt and quench of 2 cells with the learned potential PET-MAD, 64 runs (164 atoms): 4,088 to 6,541 s each on 4 vCPUs (AMD EPYC).", "r²SCAN relaxation in VASP, 127 runs (164 atoms): 902 to 9,894 s each on 16 vCPUs (AMD EPYC, Intel Xeon).", "HSE06 single point in VASP, 4 runs (164 atoms): 1,234 to 2,274 s each on 16 vCPUs (AMD EPYC).", "r²SCAN relaxation in VASP, with no result as it passed its time limit: 24,004 s on 16 vCPUs (AMD EPYC)."]}